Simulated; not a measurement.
{"step": "AlClF* → AlF* + Cl*", "face": "γ-TiAl(110)", "about": "Part of a network of reactions for the thermal atomic layer deposition of TiAl on itself. The slab was cut from the crystal at rev-vdW-DF2's lattice (a = 2.808, c = 4.064 Å), and is 8.4 Å thick, with its lowest 57% of atoms held and Al outermost. Its indices are those of the usual four-atom cell, whose a is √2 times that one. In rev-vdW-DF2 it had the lowest surface energy, by only 1 to 3%, of 8 endings of 5 low-index faces that aren't polar, each in its smallest cell, at chemical potentials midway between those of the film's equilibria with its two neighbouring solids. In rev-vdW-DF2's tests of this slab with Cl, CO and an adatom, a finer k-mesh than the energies' moved an energy of adsorption by up to 0.02 eV (1.3%), a wider cell (where the site was the same) by 0.02 eV (1.4%), and more held layers by 0.09 eV (6.0%), where the percentages are of those energies' mean size. The film is taken to be this form of the crystal, though it may grow in another, or be amorphous. The clean slab has no moment in rev-vdW-DF2, but r²SCAN+rVV10 has a magnetic state that is 5 meV an atom lower, which isn't used.", "method": "Plane-wave PAW DFT in our DFT code. rev-vdW-DF2 made the structures and vibrations, from starts that learned potentials proposed, and r²SCAN+rVV10, optB88-vdW and RPBE are single points on those structures. optB88-vdW is close kin to rev-vdW-DF2, so their agreement shows little, and RPBE has no dispersion, so it binds large fragments too weakly. A star marks what is adsorbed. Each fragment is alone in its cell on a clean face, where a film that grows is crowded and rough. Energies are electronic, with no zero-point energy unless they say so. The slab is Al48Ti36, with its lowest 48 atoms held, in a cell of 1.37 nm² by 25 Å, with a dipole correction. Its k-mesh is 2×2 shifted for structures and 3×3 for energies, which are extrapolated from a Gaussian smearing of 0.2 eV. Each energy had a search for lower electronic states. rev-vdW-DF2's also tested for a magnet, and the other methods have spin only where it found one. Wavenumbers are with the slab held still, so by the reduced mass the stretch of a bond to one of its atoms is too low, by up to about half where that atom is much the lighter. Reactants and products are each at their lowest found, and apart, from runs that aren't among those timed here. Atoms count as bonded within 1.22 times the sum of their covalent radii plus 0.1 Å, and hollows of different stacking aren't told apart.", "search": "The learned potential PET-MAD began 18 scans and 40 guesses with the bonds half made, and refined the lowest, which it also tried at 24 other places. Another learned potential climbed from 32 copies of the lowest tops. DFT tried 3 of the lowest paths, and a lower one may exist. Moves between sites and conformers are taken to be faster than the step. One calculator jumped between all these structures, which is the likely cause of any warning on its trajectory's energy.", "known_errors": ["Against 15 barriers of small molecules on Ru, Rh, Ir and NiAl, derived from measurements (three are those of functionals that match molecular beams, one of them RPBE), the mean absolute error was 0.41 eV (46% of the mean size) in rev-vdW-DF2, 0.50 (55%) in r²SCAN+rVV10, 0.35 (39%) in optB88-vdW and 0.16 (18%) in RPBE. On average rev-vdW-DF2 put the 7 from the gas 0.56 eV (77%) too low, the 5 splittings on the surface 0.29 eV (31%) too low and the 3 recombinations 0.28 eV (22%) too high. In rev-vdW-DF2, 29 differences between them of over 0.2 eV (0.87 on average) were 58% off, and 86% had the right sign. So rev-vdW-DF2 missed our pass mark (0.2 eV and 25%, with differences under 50% off and 85% right in sign). RPBE met it. Trends between faces are barely tested. No measured case had a halogen, a precursor or a large ligand, or was on Mo or a silicide.", "In all 26 whole reactions that were checked against tabulated enthalpies (of metal halides, carbonyls and RuO₄), all four methods put the way from the gaseous precursor to the film too far uphill, by a mean 1.6 to 1.9 eV a molecule (47% to 57% of the mean size). Their spread doesn't show this error, and how it's shared among the steps is unknown.", "A random 162 steps were searched again on PET-MAD alone, about three times as hard and from another seed. In rev-vdW-DF2 its top was over 0.1 eV lower (about 14% of a typical barrier) in 24, and that much higher in 11. Only 10 of the lower ones were converged saddles that lead to the products, and those were at most 0.5 eV lower.", "As a test of the program alone, VASP made r²SCAN+rVV10 single points on the same structures for 1099 steps of smaller fragments without spin. Its barriers differed from our DFT code's by a mean 0.004 eV (0.6% of their mean size), and by at most 0.03."], "outcome": "The top is a saddle that was converged on DFT's forces, with a negative curvature along its mode. DFT relaxations from its two sides gave the structures before and after it. Those could stop at 0.05 eV/Å, so either may be a shelf and no true minimum.", "top_above_the_reactants_eV": {"rev-vdW-DF2": 0.46, "r²SCAN+rVV10": 0.55, "optB88-vdW": 0.47, "RPBE": 0.46, "range": "0.09 eV, 19% of their mean size (0.09 eV without RPBE)"}, "reaction_energy_eV": {"rev-vdW-DF2": 0.39, "r²SCAN+rVV10": 0.48, "optB88-vdW": 0.41, "RPBE": 0.39, "range": "0.09 eV, 22% of their mean size (0.09 eV without RPBE)", "signs": "agree"}, "rates": {"about": "By transition-state theory, at kT/h over the highest in free energy of the top and the two sides, with no tunnelling, diffusion or count of equivalent paths. Where two fragments meet, a constant is per site, and is to be multiplied by both coverages. The adsorbate's atoms vibrate harmonically on a rigid slab, with imaginary modes and those under 50 cm⁻¹ raised to that, which understates the entropy of what is loosely bound.", "°C": [200, 300, 400], "forward": {"rev-vdW-DF2_zero_point_change_to_the_top_eV": -0.01, "rev-vdW-DF2_prefactor_over_the_top_at_300_°C_per_s": "8.3e+12", "log10_rate_constant_per_s": {"rev-vdW-DF2": [8.2, 9.0, 9.6], "r²SCAN+rVV10": [7.1, 8.2, 8.9], "optB88-vdW": [8.0, 8.9, 9.5], "RPBE": [8.2, 9.0, 9.6], "range": [1.1, 0.8, 0.7], "range_without_RPBE": [1.1, 0.8, 0.7]}}, "backward": {"rev-vdW-DF2_zero_point_change_to_the_top_eV": 0.0, "rev-vdW-DF2_prefactor_over_the_top_at_300_°C_per_s": "2.2e+12", "log10_rate_constant_per_s": {"rev-vdW-DF2": [11.6, 11.8, 11.9], "r²SCAN+rVV10": [11.6, 11.7, 11.8], "optB88-vdW": [11.8, 11.9, 11.9], "RPBE": [11.6, 11.8, 11.9], "range": [0.2, 0.2, 0.1], "range_without_RPBE": [0.2, 0.2, 0.1]}}}, "in_rev-vdW-DF2": {"apart": {"AlClF*": "Al to 4 Al and 1 Ti; F to 1 Al", "AlF*": "Al to 4 Al and 1 Ti", "Cl*": "Cl to 2 Al"}, "along_the_path": {"before": {"eV_against_the_top_on_the_structures_mesh": -0.32, "parting_Al1–Cl2_Å": 2.32, "bonded": "Al to 4 Al and 1 Ti; Cl to 1 Al"}, "top": {"eV_against_the_top_on_the_structures_mesh": 0.0, "parting_Al1–Cl2_Å": 3.31, "bonded": "Al to 4 Al and 1 Ti; Cl to 1 Al"}, "after": {"eV_against_the_top_on_the_structures_mesh": -0.07, "parting_Al1–Cl2_Å": 3.8, "bonded": "Al to 4 Al and 1 Ti; Cl to 2 Al"}}, "at_the_top": {"bonds_to_the_slab_Å": {"Al1–Ti(s)": [2.54], "Al1–Al(s)": [2.8, 2.82, 2.89, 2.91], "Cl2–Al(s)": [2.26]}, "own_bonds_Å": {"Al1–F3": 1.67}, "bader_charge_e": -1.06, "bader_charges_e": {"Al1": 0.65, "Cl2": -0.83, "F3": -0.88}, "work_function_eV": {"clean": 4.29, "with_it": 4.89}, "d_band_centre_of_the_bonded_atoms_when_clean_eV": 1.13, "largest_move_of_a_slab_atom_Å": 0.2, "wavenumbers_cm-1": "63i 55 59 90 132 195 207 254 802", "structure_Å": "Al1 0.00 0.00 1.23; Cl2 -2.04 -2.42 2.19; F3 0.12 0.22 2.87; Ti(s) -0.06 -0.15 -1.31; Al(s) -2.21 -1.54 0.11; Al(s) 2.11 -1.55 -0.01; Al(s) -2.19 1.26 -0.01; Al(s) 2.17 1.25 -0.02"}}, "run_times": ["a search for a fragment's poses with the learned potential PET-MAD (87 atoms): 221 s on 16 vCPUs (AMD EPYC).", "a search for a step's saddles with the learned potential PET-MAD (87 atoms): 561 s on 16 vCPUs (AMD EPYC).", "rev-vdW-DF2 search for a saddle and its ends in our DFT code, with the learned potential PET-MAD choosing the steps, 2 runs (87 atoms): 832 to 1,036 s each on 16 vCPUs (Intel Xeon).", "rev-vdW-DF2 relaxation of a slab in our DFT code (84 atoms): 24 s on 16 vCPUs (AMD EPYC).", "rev-vdW-DF2 single point on a slab in our DFT code, with a search for lower electronic states, 3 runs (84 to 87 atoms): 22 to 261 s each on 16 vCPUs (AMD EPYC).", "r²SCAN+rVV10 single point on a slab in our DFT code, with a search for lower electronic states, 2 runs (84 to 87 atoms): 85 to 117 s each on 16 vCPUs (AMD EPYC).", "optB88-vdW single point on a slab in our DFT code, with a search for lower electronic states, 2 runs (84 to 87 atoms): 35 to 102 s each on 16 vCPUs (AMD EPYC, Intel Xeon).", "RPBE single point on a slab in our DFT code, with a search for lower electronic states, 2 runs (84 to 87 atoms): 26 to 33 s each on 16 vCPUs (AMD EPYC).", "searches for saddles and their ends with a learned potential, and not DFT (87 atoms): 35 s on one shared H100.", "rev-vdW-DF2 force constants of an adsorbate by finite differences in our DFT code (87 atoms): 240 s on 16 vCPUs (AMD EPYC)."]}